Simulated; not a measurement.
{"formula": "PtZnGe", "space_group": "F-43m", "property": "optical response and colour of a metal", "method": {"name": "r²SCAN", "program": "dft", "known_error": "In our tests on 21 metals, its reflectance near 633 nm missed the measured one by 4 percentage points in the median, but by 19 to 28 in copper, TiN and AuAl₂, and in an earlier test by 38 in VN."}, "notes": ["The spectrum is that of independent particles, without local fields or spin–orbit coupling. The free electrons' damping isn't calculated, but taken as 0.1 eV. The transitions between bands are smeared by 0.1 eV, and their lifetimes, which would smooth peaks and dips, are left out.", "A reflectance is a flat surface's at normal incidence, and the colour is that of its mirror reflection in daylight. They and ε are means over polarisations. The film is free-standing and has that mean ε, and the sunlight is AM1.5G. The sphere is far smaller than the wavelength, and a value for a range is a mean over photon energy. The dip is the lowest clear local minimum from 390 to 750 nm, and its place is only rough.", "The lowest plasmon is taken as the first energy at which ε₁ rises through zero with an ε₂ under 2, or under 5 if that zero is sharp. The strongest peak of energy loss can lie far higher. Over 8 eV ε₁ often grazes zero, so the plasmon can be many eV wide, and another zero could have counted. Its energy hasn't been tested against measurement."], "values": {"unscreened_plasma_energy_of_free_electrons_eV": 7.9, "lowest_plasmon_eV": 15.42, "interband_onset_eV": null, "reflectance_percent": {"450 nm": 31, "550 nm": 71, "633 nm": 82, "650 nm": 83}, "permittivity_at_633_nm": {"ε1": -13, "ε2": 5.5}, "dip_in_reflectance": {"wavelength_nm": 420, "reflectance_percent": 29}, "interband_ε2": {"0.5 eV": 17, "0.75 eV": 44, "1 eV": 27, "1.25 eV": 17, "1.5 eV": 9.0, "2 eV": 4.5, "3 eV": 6.3, "5 eV": 4.3}, "plasmonic_quality_−ε1/ε2_at_633_nm": 2.4, "colour_CIELAB": {"L*": 87, "a*": -1, "b*": 37, "C*": 37}, "sunlight_absorbed_by_an_opaque_piece_percent": 25, "daylight_through_a_10_nm_film_percent": 54, "absorption_of_a_small_sphere_in_water_um2_per_um3": {"400 to 700 nm": 32, "700 to 1350 nm": 2.0}, "mean_interband_ε2_from_800_to_2500_nm": 25}, "structure": {"cell": {"a": 5.917}, "sites": [["Pt", "4a", 0, 0, 0], ["Zn", "4c", 0.25, 0.25, 0.25], ["Ge", "4d", 0.75, 0.75, 0.75]], "relaxed_in": "r²SCAN", "starting_structure": "a calculated one from the Alexandria database"}, "ground_state": {"method": "r²SCAN", "program": "dft", "energy_above_hull_meV_per_atom": 31, "magnetic_order": "none"}, "notes_on_the_results": {"notes": ["The mean ε₁ first rises through zero at 2.73 eV, but with an ε₂ of 5.3 that is too damped to count as a plasmon. The lowest zero that is sharp, or has little loss, is the plasmon at 15.42 eV.", "Up to 8 eV, the mean ε₂ of the transitions between bands has local peaks of 44 at 0.8 eV, 13 at 4.0 eV, 6.4 at 5.5 eV and 8.1 at 7.8 eV. It is already over 1 at 0.3 eV, the lowest energy that is looked at, so no onset is given. A clear window, in which it stays under 1 just above the plasmon, is looked for only where the plasmon lies under 5 eV.", "Between 0.5 and 5 eV, a small sphere of it in water absorbs with its most prominent peak at 4.80 eV, where its cross-section for each volume is 112 μm² per μm³ and ε is −2.8 + 4.5i. The sphere's plasmon needs ε₁ near −3.5 and a small ε₂."]}, "run_times": {"this_property": ["r²SCAN single point with independent-particle optics (3 atoms, 11×11×11 k-mesh, 22 empty bands, k·p interpolation between the k-points): 1.7 min on 4 vCPUs (Intel Xeon Platinum 8488C)."]}}